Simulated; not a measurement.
{"formula": "Cu2CdGeTe2S2", "space_group": "Fmm2", "property": "refractive index and optical absorption", "method": {"name": "r²SCAN by independent particles, moved to HSE06's gap, without excitons, local fields, phonons or spin–orbit coupling", "program": "dft", "known_error": "In our tests on 54 crystals with direct gaps over 1.2 eV, it missed the refractive index measured below the gap by 3% on average, while Abbe numbers were about a quarter too high, and absorption near the edge was often only half the measured."}, "notes": ["The onsets share the error of HSE06's gap. In our tests on 80 compounds of Cu or Ag, HSE06 missed the measured gap by 0.35 eV on average, and was usually too narrow.", "The remaining notes are on the crystal's structure and ground state.", "r²SCAN puts Cu's and Ag's filled d levels too high, so such a compound's gap is typically 0.6 to 1.1 eV too narrow, and can close."], "caution": "Some of these results are doubtful; see the notes after them.", "values": {"refractive_index_at_long_wavelengths": 3.15, "electronic_permittivity": 9.91, "refractive_index_at_589_nm": 3.59, "refractive_index_at_589_nm_by_polarisation": {"along a": 3.16, "along b": 3.67, "along c": 3.91}, "birefringence_at_long_wavelengths": 0.209, "birefringence_at_589_nm": 0.747, "abbe_number": null, "onset_of_direct_absorption_at_1_per_μm_eV": 0.92, "onset_above_band_gap_eV": 0.15, "onset_of_direct_absorption_at_10_per_μm_eV": 1.59, "direct_absorption_at_589_nm_per_μm": 19, "efficiency_of_an_ideal_solar_cell_0.5_μm_thick_by_direct_absorption_percent": 23.1}, "structure": {"cell": {"a": 8.24, "b": 8.286, "c": 11.227}, "sites": [["Cu", "8b", 0.25, 0.25, 0], ["Cd", "4a", 0, 0, 0.2054], ["Ge", "4a", 0, 0, 0.716], ["Te", "8c", 0, 0.2394, 0.8628], ["S", "8d", 0.2224, 0, 0.5915]], "relaxed_in": "r²SCAN", "starting_structure": "a calculated one from the Open Quantum Materials Database"}, "ground_state": {"method": "r²SCAN", "program": "dft", "energy_above_hull_meV_per_atom": 64, "magnetic_order": "none"}, "notes_on_the_results": {"notes": ["Every transition is moved up by 0.53 eV, which makes the least direct gap 0.77 eV, as in HSE06. That is also its band gap.", "The transition across r²SCAN's least direct gap, at Γ, is weak: its Kane energy 2|p|²/m is 0.82 eV, as a mean over polarisations (2.4 along a, 0.00 along b and 0.00 along c). The first transition at that point whose mean Kane energy is 1 eV or more lies 0.26 eV higher.", "Some polarisation reaches 1 per μm at 0.78 eV, and at 1.03 eV all of them do, a spread of 0.25 eV. By axis, it is first reached at 0.78 eV along a, 1.02 eV along b and 1.03 eV along c.", "Up to 8 eV, the mean ε₂, smoothed, has peaks of 7.3 at 2.2 eV, 10 at 4.3 eV and 9.5 at 5.5 eV.", "Light of 589 nm lies above the direct gap, so the index there is the real part of a complex one, which we haven't tested and which can change fast with the wavelength. The mean index doesn't rise from 656 nm to 486, where it is 3.39 and 2.75, so it has no Abbe number.", "Sunlight (AM1.5G) offers 56.6 mA/cm² above the band gap of 0.77 eV, of which a film 500 nm thick on a mirror, with no reflection at its front, absorbs 51.8. With only the radiative loss of a perfect absorber with that gap, a film's efficiency would be 23.1%. That is as uncertain as the absorption near the edge.", "The shift exceeds the gap that it corrects, so the strength of the absorption near the edge is uncertain. If p, d or f levels of Te form a band edge, spin–orbit coupling mixes them, which can brighten a weak or forbidden transition, though not one that parity forbids, and can shrink the spread between polarisations.", "Spin–orbit coupling, which is left out, narrows the least direct gap by 0.08 eV, and may move the onsets by as much."]}, "run_times": {"this_property": ["HSE06 single point with band energies, 2 runs (8 atoms, 75 k-points): 31 s (bands at 2 k-points) and 38 s (bands at 4 k-points) on 16 vCPUs (AMD EPYC).", "HSE06 single point (8 atoms, 75 k-points): 59 s on 16 vCPUs (AMD EPYC).", "r²SCAN single point with independent-particle optics, 2 runs (8 atoms, 6×6×6 k-mesh): 35 s (1 k-point for the optics, 11 empty bands) and 5.5 min (36 empty bands) on 4 vCPUs (AMD EPYC).", "Together these used 58 vCPU-minutes."]}}